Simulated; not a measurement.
{"material": "amorphous Ge₁₃Se₅₇S₃₀", "family": "infrared chalcogenide glasses", "design": {"base": "Se", "second": "S", "second_percent": 30, "third": "Ge", "third_percent": 13, "fourth": null, "fourth_percent": 0}, "nominal_atomic_percent": {"Ge": 13.0, "S": 30.0, "Se": 57.0}, "method": "One cell of this glass, which learned potentials quenched from the melt and DFT then relaxed. One cell's values scatter about the glass's. The melts were cooled under a load, which was chosen to bring six trial glasses near their measured densities. So fast a quench leaves more disorder than a real glass has, and the composition may really crystallise or unmix. VASP then calculated the cells in r²SCAN+rVV10 at one k-point, without spin. A cell counts as relaxed if no force is over 0.15 eV/Å. A learned potential proposes how the ions follow a strain or a field, and directions in which it slides are pinned. That can leave one cell's modulus a fifth too high. The moduli are Voigt's averages, an upper bound. Neighbours are counted within 0.4 Å of the sum of their covalent radii but not across four-membered rings, and their means are over the atoms. The mean bond length averages each kind of bond's median. The formation energy is from the elements' crystals and molecules, whose runs had their own cutoff and k-meshes, with no correction. The electrons' responses are plain r²SCAN's. The spectrum is of independent electrons on a finer mesh, with the empty bands raised by HSE06's shift. Tauc's line is fitted where α is 100,000 to 400,000 per cm. The index is at 1550 nm, from that spectrum alone. The index leaves out the defects' absorption, below the Tauc gap or under 0.25 eV in r²SCAN. A nearly gapless cell's index can be a fifth from the others'.", "check_against_measurements": {"summary": "Against measurements on chalcogenide films and glasses, this method's mean error, and its root-mean-square error in a change, were: density 3% low and 4% (32 cases, and 1 with no value); Young's modulus 14% low and 20% (32 cases); index 7% high and 11% (18 cases); dielectric constant κ 4% high and 24% (8 cases, and 2 with no value); Tauc gap 22% low and 29% (27 cases). Over amorphous materials of all sorts, they were 1% high and 2% for 50 bond lengths, and 1% high and 13% for 53 coordination numbers. Between like materials the Tauc gap did no better than predicting no change. There were too few cases to judge dielectric constant κ. No formation energy or thermal conductivity was compared.", "properties": {"density": {"bar": "met", "least_change_taken_as_resolved": "10%"}, "Young's modulus": {"bar": "missed, with an error in a change of 20%, against a bar of 13% and 44% for predicting no change", "least_change_taken_as_resolved": "22%"}, "refractive index": {"bar": "missed, with an error in a change of 11%, against a bar of 3.5% and 22% for predicting no change", "least_change_taken_as_resolved": "13%"}, "mean bond length": {"bar": "missed, with an error in a change of 2.7% among films, against a bar of 2% and 22% for predicting no change", "least_change_taken_as_resolved": "4%"}, "mean coordination number": {"bar": "missed, with an error in a change of 13% (15% among films), against a bar of 10% and 69% for predicting no change", "least_change_taken_as_resolved": "17%"}}, "failed": {"Tauc gap, between like materials": "an error in a change of 29%, against a bar of 9% and 24% for predicting no change"}}, "atoms_in_the_cell": {"Ge": 13, "S": 30, "Se": 57}, "density_g_per_cm3": 3.521, "youngs_modulus_gpa": 11.096, "mean_coordination": 2.26, "mean_bond_length_angstrom": 2.29, "formation_energy_ev_per_atom": -0.025, "static_dielectric_constant": 6.617, "refractive_index": 2.349, "tauc_gap_ev": 1.888, "bulk_modulus_gpa": 9.748, "shear_modulus_gpa": 4.234, "electronic_dielectric_constant": 5.582, "hse06_gap_between_levels_at_gamma_ev": 1.919, "failures": [], "structure_from_the_learned_potential": {"cubic_cell_side_angstrom": 14.314, "positions_angstrom": {"Ge": [[12.589, 12.913, 1.221], [5.936, 3.714, 10.253], [10.845, 11.312, 2.863], [6.241, 11.646, 8.147], [2.181, 8.852, 4.008], [5.011, 0.733, 8.602], [8.364, 11.098, 11.15], [4.695, 8.956, 6.123], [1.68, 0.037, 7.887], [8.74, 6.044, 4.046], [3.786, 12.535, 10.601], [11.58, 5.502, 0.198], [9.176, 5.061, 12.746]], "S": [[11.85, 1.594, 2.48], [10.04, 6.903, 13.676], [9.039, 0.877, 11.029], [11.008, 10.24, 8.208], [3.123, 1.699, 7.855], [4.392, 8.657, 3.922], [3.278, 4.226, 12.226], [3.822, 7.508, 14.248], [12.462, 1.224, 4.403], [10.14, 4.427, 3.329], [10.364, 12.675, 1.156], [10.245, 12.871, 5.789], [0.916, 3.956, 1.79], [4.302, 12.28, 1.665], [1.831, 1.24, 13.918], [5.061, 0.042, 10.687], [10.226, 12.047, 11.948], [1.368, 13.607, 5.791], [12.772, 12.32, 3.374], [5.208, 13.386, 7.149], [9.463, 11.33, 4.596], [0.374, 4.19, 14.184], [6.522, 2.384, 8.524], [3.695, 3.943, 10.248], [11.501, 3.014, 9.879], [8.603, 13.913, 6.34], [7.594, 8.93, 3.405], [1.793, 4.705, 5.778], [7.674, 4.909, 5.699], [7.322, 11.68, 0.356]], "Se": [[3.099, 4.652, 2.105], [13.354, 3.143, 11.095], [0.314, 6.08, 4.865], [9.094, 4.952, 10.344], [5.994, 10.674, 1.733], [13.258, 9.227, 10.801], [11.376, 9.091, 2.143], [7.36, 6.988, 2.398], [13.174, 3.092, 5.263], [4.9, 6.799, 7.191], [0.511, 3.656, 9.374], [1.503, 11.095, 3.451], [11.882, 5.516, 2.563], [13.747, 6.194, 13.808], [9.623, 13.99, 12.781], [8.569, 1.193, 3.197], [8.252, 12.351, 9.127], [3.493, 12.325, 3.667], [11.81, 6.982, 5.698], [13.015, 9.425, 8.367], [1.763, 12.515, 9.369], [4.989, 10.598, 9.899], [2.852, 10.017, 7.082], [0.045, 5.986, 8.987], [10.716, 3.472, 13.613], [5.356, 1.621, 1.466], [9.07, 8.822, 10.84], [13.08, 12.888, 8.148], [6.464, 11.174, 12.613], [11.969, 9.689, 14.245], [12.079, 6.106, 9.28], [1.351, 14.021, 12.434], [11.283, 5.299, 7.207], [2.292, 8.983, 0.674], [10.77, 0.947, 9.67], [6.969, 5.819, 9.942], [1.404, 8.17, 6.14], [2.299, 7.378, 10.939], [13.737, 0.809, 8.082], [1.225, 2.772, 4.902], [2.97, 12.301, 12.811], [6.95, 4.872, 13.543], [9.734, 8.028, 4.893], [6.489, 0.159, 2.846], [3.685, 2.277, 13.263], [4.131, 8.134, 12.186], [0.073, 11.917, 6.297], [6.643, 2.869, 12.415], [4.143, 2.904, 3.153], [9.43, 8.728, 8.528], [8.567, 1.649, 5.48], [1.212, 7.573, 2.265], [13.713, 11.27, 14.203], [5.526, 5.333, 5.491], [6.703, 10.213, 6.341], [1.155, 9.516, 11.199], [13.341, 0.838, 1.028]]}}, "structure_relaxed_by_dft": {"cubic_cell_side_angstrom": 14.457, "positions_angstrom": {"Ge": [[12.715, 12.969, 1.202], [6.189, 3.729, 10.266], [10.884, 11.372, 2.793], [6.12, 11.819, 8.384], [2.203, 9.173, 4.1], [4.958, 0.776, 8.658], [8.424, 11.29, 11.148], [4.637, 8.92, 6.43], [1.599, 0.119, 7.923], [8.457, 5.897, 3.908], [3.61, 12.845, 10.766], [11.632, 5.676, 0.16], [9.362, 5.247, 12.672]], "S": [[11.982, 1.731, 2.01], [10.232, 7.106, 13.587], [9.262, 0.89, 11.034], [11.735, 10.664, 8.497], [3.111, 1.767, 7.865], [4.392, 8.76, 4.211], [3.562, 4.402, 12.356], [3.963, 7.373, 14.452], [12.385, 1.188, 3.973], [9.864, 4.375, 3.034], [10.485, 12.761, 1.073], [10.069, 12.572, 5.891], [0.855, 4.022, 1.919], [4.606, 12.345, 1.561], [2.044, 1.503, 14.212], [4.896, 0.206, 10.796], [10.297, 12.179, 12.01], [1.487, 13.506, 5.966], [12.822, 12.326, 3.379], [5.119, 13.495, 7.26], [9.332, 11.295, 4.428], [0.462, 4.38, 14.415], [6.583, 2.319, 8.53], [3.951, 4.037, 10.387], [11.883, 3.04, 10.197], [8.539, 13.854, 6.267], [7.678, 8.833, 3.68], [0.888, 5.208, 5.849], [7.345, 4.692, 5.474], [7.599, 11.17, 0.293]], "Se": [[2.986, 4.642, 2.481], [13.491, 3.044, 11.726], [14.132, 6.453, 4.543], [9.405, 5.037, 10.285], [5.825, 10.44, 1.29], [13.375, 8.97, 11.251], [11.414, 9.143, 2.075], [7.164, 7.105, 2.324], [12.682, 2.932, 5.24], [4.785, 6.679, 7.304], [0.918, 2.669, 10.439], [1.813, 11.433, 3.409], [11.661, 5.548, 2.532], [13.887, 6.349, 14.138], [9.672, 14.124, 12.837], [8.809, 1.074, 3.177], [8.064, 12.739, 9.31], [3.924, 12.429, 3.622], [12.249, 6.983, 6.09], [13.244, 9.122, 8.874], [1.584, 12.859, 9.579], [4.799, 10.858, 10.121], [2.77, 10.0, 7.419], [1.175, 4.819, 9.256], [10.826, 3.647, 13.675], [5.523, 1.816, 1.506], [9.134, 9.1, 10.449], [12.715, 14.153, 6.779], [6.597, 11.181, 12.679], [12.081, 9.798, 14.359], [13.655, 5.909, 9.438], [1.359, 14.361, 12.848], [12.225, 5.25, 7.571], [2.772, 9.073, 0.855], [11.105, 0.999, 9.867], [7.251, 5.789, 9.748], [1.216, 8.66, 6.207], [2.256, 7.62, 11.256], [13.92, 1.106, 8.315], [0.619, 3.13, 5.172], [2.94, 12.606, 13.037], [7.135, 5.048, 13.463], [9.518, 7.911, 4.664], [6.712, 0.185, 2.647], [3.88, 2.49, 13.479], [4.216, 8.118, 12.404], [14.199, 12.341, 6.665], [6.944, 2.963, 12.421], [4.014, 2.719, 3.226], [9.845, 9.547, 8.268], [8.822, 1.451, 5.481], [1.243, 7.958, 2.284], [13.902, 11.294, 14.428], [5.226, 5.309, 5.449], [6.664, 10.14, 6.807], [1.056, 9.674, 11.734], [13.538, 0.718, 0.816]]}}, "run_times": ["melt and quench on a learned NEP in LAMMPS, and an anneal on PET-MAD-S 1.6, 6 runs (100 atoms): 943 to 1,078 s each on 4 vCPUs (AMD EPYC).", "r²SCAN+rVV10 relaxation in VASP, 6 runs (100 atoms): 916 to 2,872 s each on 16 vCPUs (AMD EPYC, Intel Xeon).", "r²SCAN response to a field in VASP, 4 runs (100 atoms): 2,133 to 2,995 s each on 16 vCPUs (AMD EPYC, Intel Xeon).", "r²SCAN+rVV10 force constants in VASP, 4 runs (100 atoms): 514 to 1,040 s each on 16 vCPUs (AMD EPYC, Intel Xeon).", "r²SCAN+rVV10 elastic constants in VASP, 6 runs (100 atoms): 970 to 1,637 s each on 16 vCPUs (AMD EPYC, Intel Xeon).", "HSE06 levels in VASP, 4 runs (100 atoms): 155 to 253 s each on 16 vCPUs (AMD EPYC, Intel Xeon).", "r²SCAN optical spectrum in VASP, 4 runs (100 atoms): 461 to 1,306 s each on 16 vCPUs (AMD EPYC, Intel Xeon)."]}